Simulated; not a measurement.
{"formula": "LiSrPuSe3", "space_group": "P2_1/m", "property": "magnetic ground state among collinear orders", "method": {"name": "r²SCAN+rVV10", "program": "dft", "known_error": "On compounds of Ce, Yb and the actinides in our tests, it told rightly whether a magnet has a net moment or is an antiferromagnet in 29 of 41, and gave moments to 30 of 43 that have no magnetic order."}, "notes": ["The moments are spins alone, and a site's is that within a sphere whose radius is about 0.4 of its atom's shortest bond.", "A label such as Se1 counts that element's sites, in the structure's order.", "The values with spin–orbit coupling rest on a further run, with no atom moved and the spins started along c. All the others leave it out. A small change in an actinide's spin doesn't show that the coupling matters little.", "A partly filled 5f shell has several states in r²SCAN, and a calculation can end in one that is up to 0.1 eV per atom above the lowest, with another gap and another ranking of the magnetic orders.", "The moments on plutonium are the spins alone, without the orbital moment, which opposes the spin and is usually as large or larger. The real moments on plutonium, and their order, may be quite different, or they may vanish. With five 5f electrons plutonium's real moment is about 1 μB at most, and with six it is zero, so a larger spin here doesn't mean a larger real moment.", "r²SCAN puts the filled 5f levels of plutonium too high and the empty ones too low, so the real gap may be much wider than r²SCAN's."], "caution": "Some of these results are doubtful; see the notes after them.", "values": {"magnetic_order": "ferromagnetic", "kind_of_order_is_decided_in_this_method": false, "net_moment_μB_per_formula_unit": 5.0, "magnetisation_T": 0.36, "site_moments_μB": {"Pu": 4.81, "Se1": -0.04, "Se2": -0.06}, "with_spin_orbit": {"sizes_of_spin_moments_μB": {"Pu": 4.62}, "net_spin_moment_μB_per_formula_unit": 4.84}, "without_it_on_the_same_k_points": {"sizes_of_spin_moments_μB": {"Pu": 4.81}, "net_spin_moment_μB_per_formula_unit": 5.0}, "list_of_orders": [{"order": "spins opposed in none of the Pu–Pu pairs at 4.21 Å, none at 4.27 Å, none at 7.32 Å and all at 7.51 Å", "energy_meV_per_magnetic_atom": -0.3}, {"order": "parallel spins", "energy_meV_per_magnetic_atom": 0}, {"order": "spins opposed in none of the Pu–Pu pairs at 4.21 Å, none at 4.27 Å, half at 7.32 Å and all at 7.51 Å", "energy_meV_per_magnetic_atom": 0.3}, {"order": "spins opposed in all of the Pu–Pu pairs at 4.21 Å, half at 4.27 Å, half at 7.32 Å and half at 7.51 Å", "energy_meV_per_magnetic_atom": 3.0}]}, "structure": {"cell": {"a": 8.655, "b": 4.213, "c": 8.989, "beta": 102.29}, "sites": [["Li", "2e", 0.0859, 0.25, 0.0854], ["Sr", "2e", 0.1836, 0.25, 0.7338], ["Pu", "2e", 0.6689, 0.25, 0.6666], ["Se", "2e", 0.1064, 0.25, 0.3674], ["Se", "2e", 0.5665, 0.25, 0.3327], ["Se", "2e", 0.7895, 0.25, 0.9925]], "relaxed_in": "r²SCAN+rVV10", "starting_structure": "a calculated one from the Alexandria database"}, "ground_state": {"method": "r²SCAN+rVV10", "program": "dft", "energy_above_hull_meV_per_atom": 49}, "notes_on_the_results": {"notes": ["By their coarse meshes of k-points, the list's energies can be several meV off.", "The magnetic order is undecided, since the lowest states are too close to rank with confidence. One of them has opposed spins and no net moment, and the values are for another.", "No state is clearly lower than this one, of those found from nine collinear starts. The list's distances and energies, per Pu, are from rougher runs with fewer k-points, on the structure relaxed from parallel spins. With the full k-points, and relaxed only where that promised a gain, the best other state lies 0.2 meV per Pu lower. That is so slight that parallel spins are shown by convention. In the rougher runs, an opposed order at +3.0 meV per Pu has a gap in r²SCAN+rVV10 that is 0.45 eV wider than parallel spins'. The list leaves out further states, from +4.0 up."]}}